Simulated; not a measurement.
{"formula": "Rb2NaEuF6", "space_group": "I4/m", "property": "effective masses", "method": {"name": "r²SCAN without spin–orbit coupling or phonons, as the bare bands' conductivity masses, averaged over each edge's carriers at 300 K", "program": "The DFT code and BoltzTraP2 26.3.1"}, "notes": ["A carrier's mass is the harmonic mean over directions.", "The distance to the next band is the least at one k-point, among the states within 0.1 eV of the edge.", "The masses are averaged over magnetic domains.", "A density-of-states mass is that of one band with both spins which would hold as many carriers.", "Spin–orbit coupling on its heavy atoms can change the masses markedly.", "The moments are held in their order, which a real crystal may have lost at 300 K. Another order, even of nearly the same energy, can halve or double a heavy mass.", "Values are capped at 50 mₑ. A heavier mass is only rough, and the interpolation's noise can make it far too light.", "Coordinates of k are in the reciprocal axes of the conventional cell.", "The remaining notes are on the crystal's structure and ground state.", "r²SCAN puts Eu's filled 4f levels too high, which narrows the gap of a compound of divalent Eu or closes it, and its volume can be 5% too small. It also binds trivalent Eu too weakly, by about 0.6 eV for each Eu atom beyond its usual error, in our test against measurement.", "Beside the open 4f shell of trivalent Ce, Eu or Yb, the gap in r²SCAN usually opens at the 4f levels, and was 4 to 8 times too narrow in our tests on five oxides.", "r²SCAN can choose the wrong magnetic order, or give one to a crystal that really has none."], "caution": "Some of these results are doubtful; see the notes after them.", "values": {"electron_mass_mₑ": "over 50", "electron_masses_by_direction_mₑ": {"in the ab plane": "over 50", "along c": "over 50"}, "electron_density_of_states_mass_mₑ": 25, "effective_density_of_conduction_states_at_300_K_per_cm3": 3.1e+21, "conduction_bottom_at": "near k = (0.1, 0.45, 0)", "distance_to_the_next_conduction_band_of_its_spin_eV": 4.53, "distance_to_the_conduction_bottom_of_the_other_spin_eV": 3.72, "hole_mass_mₑ": "over 50", "hole_masses_by_direction_mₑ": {"in the ab plane": "over 50", "along c": "over 50"}, "hole_density_of_states_mass_mₑ": 21, "effective_density_of_valence_states_at_300_K_per_cm3": 2.5e+21, "valence_top_at": "Γ", "distance_to_the_next_valence_band_of_its_spin_eV": 0.19, "distance_to_the_valence_top_of_the_other_spin_eV": 2.07}, "structure": {"cell": {"a": 6.253, "c": 9.046}, "sites": [["Rb", "4d", 0, 0.5, 0.25], ["Na", "2a", 0, 0, 0], ["Eu", "2b", 0, 0, 0.5], ["F", "4e", 0, 0, 0.2529], ["F", "8h", 0.2105, 0.2967, 0]], "relaxed_in": "r²SCAN", "starting_structure": "a calculated one, made by putting other elements into a structure from the Materials Project or the Crystallography Open Database and relaxing it with the learned potential PET-OMat"}, "ground_state": {"method": "r²SCAN", "program": "dft", "energy_above_hull_meV_per_atom": 25, "magnetic_order": "ferromagnetic", "kind_of_order_is_decided_in_this_method": false}, "notes_on_the_results": {"notes": ["Electrons, whose edge lies at a point near k = (0.1, 0.45, 0): 190 mₑ in the ab plane and 740 along c, with a harmonic mean of 260. Their density-of-states mass, that of one band with both spins which would hold as many carriers as all their valleys do, is 25.0 mₑ. At the edge's own wavevector, the next band of its spin lies 6.05 eV higher. Among the states within 0.1 eV of the edge, that vertical distance falls to about 4.53 eV. The other spin's edge lies about 3.72 eV higher.", "The valence band comes within 0.02 eV of its top at a point near k = (0.1, 0.45, 0) too.", "Holes, whose edge lies at Γ: 120 mₑ in the ab plane and 240 along c, with a harmonic mean of 140. Their band comes within 0.02 eV of that edge at a point near k = (0.1, 0.45, 0), where the gap counts as direct. Their density-of-states mass, that of one band with both spins which would hold as many carriers as all their valleys do, is 21.4 mₑ. At the edge's own wavevector, the next band of its spin lies 0.24 eV lower. Among the states within 0.1 eV of the edge, that vertical distance falls to about 0.19 eV. The other spin's edge lies about 2.07 eV lower.", "HSE06 puts the conduction bottom at zone-boundary point k = (0.5, 0, 0.5), so the electrons' masses may differ from these.", "The gap of these bands, 0.88 eV, is well under HSE06's, 5.21, so their edges may be other states than the real ones, or have other shapes.", "The remaining notes are on the crystal's structure and ground state.", "Its Eu has a moment of about 6 μB, which marks it as trivalent, or nearly so. The real trivalent ion has no moment in its ground state, since its orbital moment, which is left out here, cancels its spin. r²SCAN also puts its one empty majority-spin 4f level at or just above the Fermi level, which closes any real gap or makes it far too narrow.", "The magnetic order is undecided, since the lowest states are too close to rank with confidence.", "A distortion to a lower symmetry strains the crystal by up to 0.5% and shifts atoms by up to 0.02 Å, which is averaged out in the structure that is given."], "on_the_method": {"known_error": "We have no test on magnets or on bands as narrow as its electrons' and holes', whose masses depend strongly on the functional, and whose real carriers often hop as small polarons."}}, "run_times": {"this_property": ["r²SCAN single point with band energies, 5 runs (10 atoms, 192 k-points, spin-polarised): from 19 s (bands at 91 k-points) to 36 s (bands at 320 k-points) on 16 vCPUs, summing to 2.1 min.", "BoltzTraP2, band interpolation and Boltzmann transport (10 atoms, 4 bands, 91 irreducible k-points): 4 s on 4 vCPUs (AMD EPYC).", "Together these used 33 vCPU-minutes."]}}